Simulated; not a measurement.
{"molecule": "GaMe(NiPr2)", "what": "The cross section and rate for the ionisation of (diisopropylamido)(methyl)gallium by electrons, with its polarisability, in the gas", "formula": "C7H17GaN", "ligands": {"Me": "methyl", "NiPr2": "diisopropylamido"}, "about": "Each species is calculated as one molecule in vacuum, in its lowest form found. Molecules are chosen to fill series, and some have never been made.", "series": ["The ions of MMe(NiPr2), in the gas", "The ions of GaMeX, in the gas"], "method": {"structure": "The lowest form found of the neutral, a doublet, from starts that the learned potential OrbMol-v2 proposed. It was relaxed in ωB97X-D3(BJ), in PySCF.", "cross_section": "The binary-encounter-Bethe (BEB) model of Kim and Rudd (Phys. Rev. A 50, 3954), a formula with no fitted constant, on the binding and kinetic energies of Hartree–Fock orbitals from PySCF 2.15.1. Those are in def2-TZVP. The level with the largest share (99%) of the orbital that ωB97X-D3(BJ)'s ion lacks is moved to ωB97M-V's vertical ionisation energy, as is any that lies above that, and the others keep Hartree–Fock's energies, which are often too deep. The rates depend strongly on those levels, so they're rougher than the peak. It's the total over all the ions that a collision gives, but leaves out excitation followed by autoionisation. Orbitals of like energies are listed together. Atoms beyond Ne have that basis uncontracted, and SBKJC core potentials, after Huo and Kim (Chem. Phys. Lett. 319, 576). Ionisation from those cores is left out.", "on_G₀W₀'s_levels": "The same sum, on ωB97X-D3(BJ)'s orbitals in that basis, with their binding energies from PySCF's G₀W₀ (density-fitted, by analytic continuation), and with no level moved. Each estimates a band of the photoelectron spectrum, without spin–orbit coupling, though beyond about 20 eV a real band often breaks up into satellites. Levels that DFT puts deeper than 40 eV only keep DFT's energies, and are marked so. A level's make-up is Löwdin's, in the free atoms' orbitals. Each spin has levels of its own, which only roughly stand for the ion's multiplets.", "dipole_and_polarisability": "ωB97M-V without its VV10 term, in PySCF, with all electrons in x2c-TZVPPall and diffuse functions. The polarisability is the electronic part alone, from the dipole in small static fields."}, "checks_against_measurements": ["On 13 measured peak cross sections of main-group molecules (etchants, CO2 and halides of Si, Ga, Ge and Sn), BEB on Hartree–Fock's levels is off by a mean of 1.54 Å² (20.6%), and it misses the limits that were set beforehand (20% in values, 50% in their differences, and 85% of those with the right sign). Its mean signed error is -9.8%, and its largest is 3.71 Å². Its differences between related molecules are 38% off, and 10 of the 11 that are clearly not zero have the right sign. On those 13, BEB on G₀W₀'s levels is off by 22.7%, and misses the limits too. On 7 more (alcohols, oxides of nitrogen and C2H2), which are too few to judge, the two are off by 12.5% and 20.6%, or 16.1% and 19.5% with a rough value for SiMe4.", "The rates, and the cross sections away from the peak, aren't checked.", "On 240 measured photoelectron bands up to 20 eV, of 50 small closed-shell molecules with no metal (matched in order), G₀W₀ is off by a mean of 0.24 eV (1.6%) and at most 1.0 eV, which passes the limit of 3% that was set beforehand. On 58 measured first bands of closed shells, many with heavy atoms, G₀W₀ is off by a mean of 0.15 eV (1.3%) and at most 0.5 eV, which passes the limit of 3% that was set beforehand. Radicals' aren't checked.", "On 16 measured polarisabilities (of hydrides, halides, three metallocenes and OsO4), ωB97M-V is off by a mean of 0.31 Å³ (3.6%), which passes the limit of 6% that was set beforehand, as do its trends. It had no case like this one, so this counts as unchecked."], "vertical_ionisation_energy_eV": {"ωB97M-V": 6.99, "PBE0-D3(BJ)": 6.98, "r²SCAN-D4": 7.06, "B2GP-PLYP-D3(BJ)": 6.92}, "Hartree–Fock_orbitals_[binding_eV,kinetic_eV,electrons]": [[7.7, 25.4, 1, "moved to the ionisation energy"], [9.1, 45.2, 2], [10.6, 38.9, 1], [11.2, 40.5, 1], [12.4, 33.9, 2], [12.8, 33.4, 3], [13.0, 30.4, 1], [13.5, 32.3, 4], [14.3, 28.1, 5], [14.8, 26.6, 5], [15.1, 27.1, 2], [15.5, 28.0, 2], [15.9, 27.8, 4], [16.8, 29.7, 2], [17.8, 27.7, 2], [20.1, 37.1, 2], [22.0, 35.4, 2], [25.0, 36.3, 4], [25.3, 34.3, 2], [26.4, 46.5, 2], [28.6, 37.1, 2], [31.0, 280.1, 2], [31.3, 348.7, 8], [32.5, 111.6, 2], [122.5, 166.7, 6], [178.5, 88.6, 2], [305.3, 435.9, 14], [422.3, 601.9, 2]], "BEB_cross_section_Å²": {"8 eV": 0.182, "10 eV": 0.663, "12 eV": 1.34, "15 eV": 3.15, "20 eV": 8.38, "30 eV": 16.1, "50 eV": 22.5, "70 eV": 24.0, "100 eV": 23.4, "200 eV": 18.7, "500 eV": 11.1, "1000 eV": 6.83}, "its_peak": {"eV": 75, "Å²": 24.0}, "BEB_rate_coefficient_for_Maxwellian_electrons_m³_per_s": {"kT = 2 eV": {"value": 8.9e-16, "with_the_methods'_highest_and_lowest_ionisation_energies": [8.6e-16, 9.2e-16]}, "kT = 3 eV": {"value": 5.5e-15, "with_the_methods'_highest_and_lowest_ionisation_energies": [5.4e-15, 5.6e-15]}, "kT = 5 eV": {"value": 3.2e-14, "with_the_methods'_highest_and_lowest_ionisation_energies": [3.2e-14, 3.2e-14]}, "kT = 10 eV": {"value": 1.6e-13, "with_the_methods'_highest_and_lowest_ionisation_energies": [1.6e-13, 1.6e-13]}}, "on_G₀W₀'s_levels": {"G₀W₀_levels_[binding_eV,kinetic_eV,electrons,make-up]": [[7.2, 28.7, 1, "47% Ga 4p, 26% Ga 4s"], [8.0, 46.6, 2, "68% N 2p"], [10.0, 42.7, 1, "46% C 2p, 23% N 2p"], [10.4, 43.2, 1, "46% C 2p, 23% N 2p"], [11.6, 35.2, 2, "52% C 2p, 35% H 1s"], [12.0, 33.2, 4, "65% C 2p, 28% H 1s"], [12.6, 32.9, 4, "59% C 2p, 29% H 1s"], [13.5, 28.7, 5, "57% C 2p, 36% H 1s"], [13.9, 27.6, 4, "56% C 2p, 34% H 1s"], [14.1, 27.6, 3, "65% C 2p, 31% H 1s"], [14.6, 29.1, 4, "57% C 2p, 25% H 1s"], [14.8, 28.0, 2, "64% C 2p, 26% H 1s"], [15.4, 31.4, 2, "58% C 2p"], [16.4, 29.0, 2, "58% C 2p"], [18.0, 39.0, 2, "36% C 2p, 26% H 1s"], [19.7, 36.9, 2, "30% C 2s, 28% H 1s"], [21.9, 48.7, 2, "48% C 2s, 36% H 1s"], [22.1, 38.0, 2, "49% C 2s, 34% H 1s"], [22.3, 35.4, 2, "47% C 2s, 32% H 1s"], [22.8, 73.7, 2, "32% C 2s, 20% H 1s"], [24.9, 61.6, 1, "55% C 2s"], [24.9, 72.0, 1, "53% C 2s"], [25.3, 321.2, 6, "90% Ga 3d"], [25.4, 353.8, 4, "100% Ga 3d"], [27.3, 51.3, 2, "34% N 2s, 33% C 2s"], [104.5, 165.6, 6, "100% Ga 3p", "DFT's"], [155.4, 87.9, 2, "99% Ga 3s", "DFT's"], [279.4, 435.5, 14, "99% C 1s", "DFT's"], [391.4, 601.4, 2, "100% N 1s", "DFT's"]], "BEB_cross_section_Å²": {"8 eV": 0.135, "10 eV": 0.807, "12 eV": 1.64, "15 eV": 4.35, "20 eV": 10.4, "30 eV": 19.0, "50 eV": 25.8, "70 eV": 27.1, "100 eV": 26.2, "200 eV": 20.8, "500 eV": 12.4, "1000 eV": 7.58}, "its_peak": {"eV": 72, "Å²": 27.1}, "BEB_rate_coefficient_for_Maxwellian_electrons_m³_per_s": {"kT = 2 eV": 1.1e-15, "kT = 3 eV": 6.9e-15, "kT = 5 eV": 4e-14, "kT = 10 eV": 1.9e-13}, "agreement": "Its first level, at 7.16 eV, is 2% above ωB97M-V's vertical ionisation energy. Its peak is 13% above that on Hartree–Fock's levels, and its rate at kT = 3 eV is 26% above theirs."}, "in_ωB97M-V": {"dipole_moment_D": 0.57, "mean_polarisability_Å³": 19.8}, "atoms_in_ωB97X-D3(BJ)_Å": "Ga 0.000 0.000 0.000; C -0.442 1.824 0.679; H 0.470 2.274 1.104; H -1.211 1.780 1.466; H -0.797 2.471 -0.136; C -1.791 -1.185 2.740; C -0.306 -1.486 2.510; C 0.591 -0.527 3.297; N 0.033 -1.493 1.081; C 0.411 -2.787 0.503; C -0.718 -3.823 0.578; C 1.717 -3.333 1.093; H -2.420 -1.907 2.199; H -2.050 -1.229 3.811; H -2.044 -0.176 2.374; H -0.116 -2.499 2.904; H 1.651 -0.782 3.148; H 0.370 -0.566 4.377; H 0.441 0.513 2.965; H 0.599 -2.595 -0.568; H -0.961 -4.084 1.621; H -0.428 -4.754 0.065; H -1.630 -3.434 0.101; H 1.615 -3.559 2.168; H 2.527 -2.598 0.976; H 2.016 -4.266 0.588", "run_times": ["ωB97X-D3(BJ) relaxations of a neutral species, with its vibrations, and its single points in four functionals and with spin–orbit coupling, and its ions at that structure, its Hartree–Fock orbitals and its dipole in small fields, in PySCF (26 atoms): 3,398 s on 8 vCPUs (AMD EPYC).", "ωB97X-D3(BJ) single points of a neutral and its cation, with the neutral's Hartree–Fock orbitals and G0W0 levels, in PySCF (26 atoms): 1,027 s on 8 vCPUs (AMD EPYC)."]}